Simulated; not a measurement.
{"formula": "In2(TeO3)3", "space_group": "Pnma", "property": "Bader charges", "method": {"name": "r²SCAN, with Bader's analysis of the density", "program": "our DFT code", "known_error": "In our tests on over 100 crystals, our DFT code's and VASP's mean charges of an element differed by 0.01 e in the median, and by about 0.3 e at most, in perchlorates, where our DFT code's match a calculation with all the electrons."}, "notes": ["Sites are numbered by element in the order of the structure's list, and are given only where an element's atoms differ by 0.05 e or more.", "A Bader charge is not an oxidation state: in a salt it's usually smaller, and in an alloy it also counts how the atoms share the space.", "Our own script averages the atoms' charges, and gives any maximum of the density on a bond between two like atoms of a non-metal or metalloid to those atoms.", "The values leave out spin–orbit coupling.", "The remaining notes are on the crystal's structure and ground state.", "The gap in r²SCAN is typically 20 to 30% too narrow, by our tests."], "structure": {"cell": {"a": 8.151, "b": 18.334, "c": 5.483}, "sites": [["In", "8d", 0.1872, 0.0632, 0.2065], ["Te", "4c", 0.1535, 0.25, 0.272], ["Te", "8d", 0.1354, 0.6303, 0.1854], ["O", "4c", 0.3552, 0.25, 0.4461], ["O", "8d", 0.065, 0.572, 0.9087], ["O", "8d", 0.1534, 0.1242, 0.5417], ["O", "8d", 0.1772, 0.5414, 0.3757], ["O", "8d", 0.2087, 0.1734, 0.0513]], "relaxed_in": "r²SCAN", "starting_structure": "a calculated one from the Materials Project"}, "values": {"mean_charges_e": {"In": 2.02, "Te": 2.41, "O": -1.25}, "charges_of_unlike_sites_e": {"Te1": 2.37, "Te2": 2.43}, "mean_basin_volumes_Å3": {"In": 11.9, "Te": 17.2, "O": 14.3}}, "ground_state": {"method": "r²SCAN", "program": "our DFT code", "energy_above_hull_meV_per_atom": 0, "magnetic_order": "none"}, "run_times": {"this_property": ["Our DFT code, r²SCAN single point with Bader charges (56 atoms, 48 k-points): 51 s on 16 vCPUs (AMD EPYC)."]}}